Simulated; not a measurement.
{"formula": "BaSn3S4", "space_group": "Cmcm", "property": "electric field gradients and quadrupole couplings", "method": {"name": "r²SCAN+rVV10", "program": "dft", "known_error": "In our tests on 74 crystals, 83 quadrupole couplings of various elements lay typically 10% from the measured ones, and within 25% four times in five, though small ones can be far off."}, "notes": ["The gradients are for atoms at rest. Vzz is the tensor's principal value of largest size. A coupling is the size of eQVzz/h, for the isotope's tabulated quadrupole moment Q (Stone, IAEA, INDC(NDS)-0833, 2021). A site's number counts its element's sites in the structure's order.", "Spin–orbit coupling is left out, which can move the gradients at and beside Sn. In our tests it moved some heavy elements' by next to nothing, and Bi's in Bi₂Se₃ by over half."], "caution": "The crystal's structure or ground state is in some doubt; see the notes after the results.", "values": {"sites": {"Ba": {"Vzz_1e21_V_per_m2": -3.89, "asymmetry": 0.22, "isotope": "137Ba", "quadrupole_coupling_size_MHz": 22.2, "highest_NQR_line_MHz": 11.2}, "Sn1": {"Vzz_1e21_V_per_m2": -21.1, "asymmetry": 0.7}, "Sn2": {"Vzz_1e21_V_per_m2": -14.3, "asymmetry": 0.43}, "S1": {"Vzz_1e21_V_per_m2": -4.38, "asymmetry": 0.74, "Vzz_axis": "towards a neighbouring Sn", "isotope": "33S", "quadrupole_coupling_size_MHz": 7.34, "highest_NQR_line_MHz": 3.99}, "S2": {"Vzz_1e21_V_per_m2": -8.52, "asymmetry": 0.08, "Vzz_axis": "at 86° to its shortest bond (to Sn)", "isotope": "33S", "quadrupole_coupling_size_MHz": 14.3, "highest_NQR_line_MHz": 7.16}}}, "structure": {"cell": {"a": 9.304, "b": 8.167, "c": 11.804}, "sites": [["Ba", "4c", 0, 0.1873, 0.25], ["Sn", "4c", 0, 0.7292, 0.25], ["Sn", "8e", 0.2989, 0, 0], ["S", "8f", 0, 0.2778, 0.5061], ["S", "8g", 0.1969, 0.5101, 0.25]], "relaxed_in": "r²SCAN+rVV10", "starting_structure": "a calculated one from the Open Quantum Materials Database"}, "ground_state": {"method": "r²SCAN+rVV10", "program": "dft", "energy_above_hull_meV_per_atom": 60, "magnetic_order": "none"}, "notes_on_the_results": {"notes": ["By Löwdin's projections, S1's p orbital along the axis of Vzz holds 1.63 electrons, and the two across it 1.51 each on average; S2's p orbital along the axis of Vzz holds 1.71 electrons, and the two across it 1.50 each on average. These counts move charge from anions to cations, so they compare only between sites with like neighbours, and to about 0.03 electron. In our tests such counts followed large changes of a gradient, but not always those of about 10%.", "The remaining notes are on the crystal's structure and ground state.", "Another structure of this formula, one from the Materials Project in space group Pm, lies 17 meV per atom below the crystal.", "In r²SCAN+rVV10, a gap as narrow as this crystal's is often half the real one, or less."]}, "run_times": {"this_property": ["r²SCAN+rVV10 single point with electric field gradients (16 atoms, 96 k-points): 11 s on 16 vCPUs (AMD EPYC).", "r²SCAN+rVV10 single point (16 atoms, 96 k-points): 13 s on 16 vCPUs (AMD EPYC).", "Together these used 6.4 vCPU-minutes."]}}